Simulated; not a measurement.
{"material": "amorphous SiO₂/largely crystalline HfO₂ with an oxide layer of 75% Na and 25% In", "family": "dipole layers between amorphous silica and largely crystalline hafnia", "design": {"dopant": "In", "codopant": "Na", "share": 75}, "added_cations_1e14_per_cm2": {"In": 1.81, "Na": 5.44}, "method": "Learned potentials made this structure. NEP89 quenched the two films, and PET-MAD relaxed them, and then, with every mass set to 25 u, melted the middle of the stack at 5000 K, held it at 3200 K for 4.5 ps, cooled it to 1400 K in 9 ps and then to 100 K, and relaxed it. r²SCAN at 500 eV (PAW, Γ point, dipole correction) then relaxed it for up to 12 steps, towards 0.12 eV/Å. Atoms tagged 0 stayed where the potentials put them, and those tagged 2 moved as one body. The undoped stacks' and crystalline oxides' values were calculated beforehand in the DFT code, with the same PAW files. A threshold shift is the vacuum step of a blank, which is the same stack with a layer of HfO₂, less this stack's.", "check_against_measurements": "This method missed its check: for six elements, differences between mean shifts were 0.32 V off, where 0.25 was allowed and predicting no change gives 0.44. That supports a large change's direction, and not its size. The other quantities are unchecked. No measured shift was compared for In. No measured shift was compared for Na.", "limits": "There is no silicon channel, gate metal or fixed charge, and the layer was put at the interface by hand. The potentials have no explicit long-range electrostatics. PET-MAD's energies favour large dipoles more than r²SCAN's do, so it probably exaggerates differences between layers. The slab's free faces can set its gap. The melt's height is fixed by an assumed volume for each oxide, which the added thickness mostly repeats.", "note": "This is one small glass. Its step scatters from glass to glass by 0.6 to 1.2 V, depending on the layer, so only the mean of many is a prediction. A state's shares are as the DFT code divides it among the atoms, and another division would give other shares.", "zero_of_the_shifts": "The blank only adds HfO₂ to HfO₂, which should shift nothing, yet its vacuum step lies 0.26 ± 0.05 V from that of the stack with no layer, for an unknown cause. So the zero of these shifts is unsure by about that much, and those from the blank were mostly more negative than the measured ones.", "threshold_shift_of_all_cells_V": {"mean": -1.382, "standard_error": 0.087, "cells": 126, "mean_from_the_stack_with_no_layer": -1.115}, "r2SCAN": {"vacuum_step_hafnia_less_silica_eV": -1.027, "slab_gap_eV": 4.26, "highest_filled_state_shares": {"Si": 0.06, "O": 0.92, "Hf": 0.0, "Na": 0.02, "In": 0.0}, "lowest_empty_state_shares": {"Si": 0.01, "O": 0.48, "Hf": 0.46, "Na": 0.02, "In": 0.04}, "threshold_shift_V": -0.905, "largest_force_left_eV_per_angstrom": 0.111, "dopants": {"In": {"effective_coordination_number": 5.15, "oxygen_bond_angstrom": 2.137, "share_of_its_oxygens_on_Si": 0.09, "share_of_its_oxygens_on_Hf": 0.91}, "Na": {"effective_coordination_number": 4.26, "oxygen_bond_angstrom": 2.376, "share_of_its_oxygens_on_Si": 0.7, "share_of_its_oxygens_on_Hf": 0.61}}, "Si_O_Si_bridges": 43, "oxygens_on_one_Si": 10, "O_O_bonds": 0}, "structure_from_the_learned_potentials": {"cell_angstrom": [10.5, 10.5, 28.0], "elements": "Si O O O O Si Si O O O Si O Si O O Si Si O Si Si O O O O O O O Si O O Si O O O O O O O Si O Si Si O O Si O Si O O O O Si O O O O Si O O O Si O O Si O O Si O O Si Si Si O Hf Hf O O O O O O O O Hf O Hf O O O O O Hf O Hf O Hf O O O O O Hf Hf O O Hf Hf O O O O O Hf Hf O O O O Hf Hf O O O O Hf Hf O O O O Hf Hf O O Hf Hf O Hf Hf O O O Hf O Na O Na O Na O O Na In Na O In Na O", "tags": "00000101101101110010101010110010110000110110010101101101111000011010010022122212111111222121212112212111221211122211112212211211122222211221221111111111111111", "positions_angstrom": [[2.89, 8.423, 5.68], [7.888, 6.806, 6.029], [8.286, 2.009, 7.007], [9.665, 8.575, 5.532], [4.387, 8.602, 5.105], [7.373, 3.44, 15.327], [6.776, 9.222, 8.562], [4.11, 3.643, 9.626], [10.398, 4.758, 12.965], [8.072, 8.752, 7.698], [9.982, 10.0, 12.166], [10.31, 5.525, 10.535], [1.938, 3.24, 6.747], [7.117, 10.456, 9.573], [7.901, 5.845, 13.165], [9.0, 5.99, 9.772], [1.843, 8.073, 8.222], [3.144, 2.26, 6.268], [7.014, 9.201, 12.52], [1.388, 6.0, 6.222], [7.99, 1.787, 11.716], [4.971, 0.527, 5.515], [0.528, 8.854, 11.75], [1.742, 9.541, 5.323], [7.45, 5.594, 10.367], [8.966, 5.626, 8.217], [8.713, 7.574, 10.093], [9.238, 5.45, 13.992], [0.643, 9.047, 7.68], [0.4, 2.81, 6.443], [0.742, 0.972, 9.884], [2.182, 4.626, 5.984], [3.121, 8.736, 12.098], [9.725, 6.652, 14.938], [7.006, 9.18, 5.27], [5.868, 2.868, 5.96], [1.496, 6.551, 7.754], [10.315, 5.756, 5.925], [1.975, 8.949, 11.009], [6.2, 7.904, 9.365], [8.16, 8.385, 6.104], [6.917, 0.948, 10.938], [6.129, 10.428, 11.991], [10.125, 0.452, 6.053], [8.85, 5.644, 6.593], [1.757, 2.148, 10.366], [0.329, 9.528, 6.142], [2.154, 7.827, 9.794], [4.987, 1.571, 8.019], [10.263, 0.742, 11.146], [1.715, 6.532, 12.47], [9.874, 1.693, 7.024], [1.789, 10.217, 9.931], [5.829, 2.071, 10.452], [2.157, 7.042, 5.245], [6.519, 7.746, 11.852], [7.155, 7.216, 10.464], [2.08, 4.569, 10.968], [8.501, 9.418, 11.984], [5.635, 9.435, 7.435], [4.702, 1.822, 6.426], [6.578, 3.609, 8.321], [3.113, 8.473, 7.297], [0.869, 5.382, 11.791], [6.102, 3.74, 14.455], [1.97, 3.516, 8.332], [2.489, 3.476, 9.842], [10.328, 1.296, 8.509], [8.047, 4.34, 6.129], [5.382, 2.749, 9.085], [7.188, 3.207, 6.851], [5.518, 9.542, 5.822], [3.544, 2.053, 21.067], [0.043, 0.582, 22.46], [2.997, 7.38, 13.875], [7.039, 2.052, 21.072], [5.289, 4.54, 22.837], [5.294, 6.981, 22.888], [5.053, 0.051, 17.905], [5.295, 9.789, 22.833], [10.136, 10.482, 13.701], [3.528, 3.276, 17.074], [8.815, 8.969, 19.206], [0.613, 10.133, 15.413], [7.518, 6.509, 18.362], [0.249, 4.636, 18.716], [0.04, 4.58, 20.88], [0.038, 7.304, 21.075], [0.049, 9.831, 20.876], [10.051, 0.57, 17.183], [1.796, 9.786, 22.831], [3.593, 4.423, 18.684], [3.541, 4.581, 20.882], [3.534, 9.548, 18.704], [0.042, 2.055, 21.074], [5.486, 7.401, 17.07], [1.663, 8.499, 19.257], [3.542, 7.301, 21.078], [8.79, 4.54, 22.836], [6.822, 6.373, 15.82], [7.046, 7.3, 21.069], [8.824, 2.183, 17.395], [6.226, 6.78, 13.974], [10.298, 6.186, 17.598], [1.796, 1.728, 22.884], [3.544, 0.582, 22.458], [6.929, 4.737, 18.745], [8.788, 6.984, 22.895], [4.53, 6.157, 13.128], [7.096, 8.781, 16.991], [8.797, 3.649, 19.122], [3.548, 9.826, 20.877], [7.042, 5.834, 22.464], [8.79, 3.17, 21.362], [5.34, 3.438, 19.297], [4.715, 7.688, 15.173], [1.822, 3.321, 19.266], [0.096, 3.266, 17.261], [7.041, 0.584, 22.463], [8.791, 8.42, 21.36], [7.577, 1.12, 18.443], [1.789, 4.536, 22.836], [8.796, 9.793, 22.828], [5.344, 8.433, 19.236], [1.627, 7.106, 16.827], [1.791, 8.417, 21.36], [2.081, 5.706, 18.302], [0.108, 8.634, 16.921], [3.437, 8.027, 17.397], [5.29, 1.733, 22.89], [5.291, 3.172, 21.362], [5.295, 8.418, 21.361], [1.786, 6.979, 22.89], [7.042, 9.83, 20.879], [0.037, 5.832, 22.466], [6.915, 9.79, 18.73], [1.975, 0.343, 18.348], [1.792, 3.17, 21.36], [3.539, 5.832, 22.467], [1.894, 8.672, 15.054], [8.79, 1.733, 22.889], [7.043, 4.578, 20.881], [0.142, 9.71, 18.689], [5.069, 5.641, 17.987], [9.597, 2.3, 13.229], [7.88, 1.872, 15.568], [3.716, 6.436, 10.977], [7.267, 3.74, 16.976], [3.951, 4.338, 15.011], [6.887, 8.781, 14.041], [1.698, 1.191, 15.422], [6.609, 10.44, 15.448], [8.676, 7.198, 16.722], [5.462, 2.123, 17.48], [2.356, 6.089, 15.322], [1.858, 2.096, 17.242], [6.899, 3.815, 12.145], [8.799, 4.083, 14.812]]}, "structure_after_r2SCAN": {"cell_angstrom": [10.5, 10.5, 28.0], "elements": "Si O O O O Si Si O O O Si O Si O O Si Si O Si Si O O O O O O O Si O O Si O O O O O O O Si O Si Si O O Si O Si O O O O Si O O O O Si O O O Si O O Si O O Si O O Si Si Si O Hf Hf O O O O O O O O Hf O Hf O O O O O Hf O Hf O Hf O O O O O Hf Hf O O Hf Hf O O O O O Hf Hf O O O O Hf Hf O O O O Hf Hf O O O O Hf Hf O O Hf Hf O Hf Hf O O O Hf O Na O Na O Na O O Na In Na O In Na O", "tags": "00000101101101110010101010110010110000110110010101101101111000011010010022122212111111222121212112212111221211122211112212211211122222211221221111111111111111", "positions_angstrom": [[2.89, 8.423, 5.68], [7.888, 6.806, 6.029], [8.286, 2.009, 7.007], [9.665, 8.575, 5.532], [4.387, 8.602, 5.105], [7.32, 3.298, 15.159], [6.776, 9.222, 8.562], [4.117, 3.644, 9.608], [10.406, 4.637, 12.899], [8.072, 8.752, 7.698], [9.964, 9.946, 12.098], [10.305, 5.469, 10.501], [1.938, 3.24, 6.747], [7.098, 10.448, 9.566], [7.914, 5.765, 13.049], [8.99, 5.955, 9.77], [1.843, 8.073, 8.222], [3.144, 2.26, 6.268], [7.018, 9.151, 12.495], [1.388, 6.0, 6.222], [7.974, 1.787, 11.651], [4.971, 0.527, 5.515], [0.511, 8.803, 11.685], [1.742, 9.541, 5.323], [7.427, 5.56, 10.322], [8.966, 5.626, 8.217], [8.71, 7.535, 10.09], [9.223, 5.319, 13.894], [0.643, 9.047, 7.68], [0.4, 2.81, 6.443], [0.751, 0.939, 9.862], [2.182, 4.626, 5.984], [3.12, 8.699, 12.08], [9.725, 6.488, 14.863], [7.006, 9.18, 5.27], [5.868, 2.868, 5.96], [1.496, 6.551, 7.754], [10.315, 5.756, 5.925], [1.978, 8.915, 10.993], [6.209, 7.889, 9.333], [8.16, 8.385, 6.104], [6.887, 0.922, 10.93], [6.128, 10.393, 11.994], [10.125, 0.452, 6.053], [8.85, 5.644, 6.593], [1.784, 2.099, 10.339], [0.329, 9.528, 6.142], [2.168, 7.8, 9.781], [4.987, 1.571, 8.019], [10.257, 0.706, 11.107], [1.684, 6.487, 12.417], [9.874, 1.693, 7.024], [1.798, 10.183, 9.912], [5.785, 2.036, 10.448], [2.157, 7.042, 5.245], [6.493, 7.712, 11.806], [7.145, 7.182, 10.431], [2.079, 4.516, 10.953], [8.482, 9.381, 11.896], [5.635, 9.435, 7.435], [4.702, 1.822, 6.426], [6.578, 3.609, 8.321], [3.113, 8.473, 7.297], [0.861, 5.318, 11.753], [6.066, 3.637, 14.28], [1.97, 3.516, 8.332], [2.501, 3.438, 9.831], [10.328, 1.296, 8.509], [8.047, 4.34, 6.129], [5.385, 2.742, 9.082], [7.188, 3.207, 6.851], [5.518, 9.542, 5.822], [3.529, 1.868, 20.892], [0.028, 0.398, 22.286], [3.015, 7.278, 13.814], [7.024, 1.868, 20.897], [5.273, 4.356, 22.662], [5.279, 6.797, 22.713], [5.045, -0.123, 17.722], [5.28, 9.605, 22.658], [10.11, 10.418, 13.63], [3.52, 3.094, 16.903], [8.803, 8.794, 19.041], [0.601, 9.992, 15.303], [7.456, 6.35, 18.233], [0.235, 4.459, 18.547], [0.025, 4.396, 20.705], [0.023, 7.119, 20.9], [0.034, 9.647, 20.701], [10.064, 0.449, 17.028], [1.781, 9.602, 22.656], [3.58, 4.236, 18.51], [3.526, 4.397, 20.707], [3.523, 9.389, 18.54], [0.026, 1.871, 20.899], [5.477, 7.236, 16.964], [1.64, 8.327, 19.075], [3.527, 7.117, 20.903], [8.774, 4.356, 22.661], [6.8, 6.211, 15.697], [7.031, 7.115, 20.894], [8.793, 2.048, 17.204], [6.22, 6.677, 13.87], [10.272, 6.048, 17.502], [1.781, 1.544, 22.709], [3.529, 0.398, 22.284], [6.899, 4.563, 18.581], [8.772, 6.8, 22.72], [4.528, 6.05, 13.012], [7.096, 8.624, 16.854], [8.78, 3.466, 18.93], [3.533, 9.642, 20.702], [7.027, 5.649, 22.289], [8.775, 2.986, 21.188], [5.323, 3.246, 19.124], [4.737, 7.614, 15.048], [1.803, 3.129, 19.091], [0.08, 3.127, 17.056], [7.026, 0.4, 22.288], [8.776, 8.236, 21.185], [7.582, 0.957, 18.256], [1.774, 4.352, 22.661], [8.78, 9.608, 22.653], [5.338, 8.273, 19.062], [1.605, 6.955, 16.722], [1.776, 8.233, 21.185], [2.062, 5.517, 18.149], [0.08, 8.489, 16.787], [3.437, 7.851, 17.267], [5.274, 1.549, 22.715], [5.276, 2.988, 21.187], [5.28, 8.234, 21.186], [1.77, 6.794, 22.715], [7.027, 9.645, 20.704], [0.022, 5.648, 22.291], [6.915, 9.636, 18.574], [1.968, 0.178, 18.196], [1.777, 2.986, 21.185], [3.524, 5.647, 22.292], [1.88, 8.527, 14.973], [8.774, 1.548, 22.714], [7.028, 4.393, 20.706], [0.126, 9.559, 18.535], [5.044, 5.459, 17.83], [9.604, 2.236, 13.134], [7.797, 1.72, 15.401], [3.689, 6.381, 10.906], [7.237, 3.6, 16.804], [3.894, 4.157, 14.825], [6.95, 8.679, 13.996], [1.778, 0.973, 15.284], [6.415, 10.3, 15.379], [8.653, 7.048, 16.623], [5.445, 1.956, 17.301], [2.381, 5.952, 15.227], [1.832, 1.936, 17.08], [6.83, 3.773, 12.048], [8.754, 3.93, 14.656]]}, "run_times": ["melt and quench of 2 cells with the learned potential PET-MAD, 64 runs (158 atoms): 2,750 to 7,012 s each on 4 vCPUs (AMD EPYC, Intel Xeon).", "r²SCAN relaxation, 126 runs (158 atoms): 117 to 786 s each on 16 vCPUs (AMD EPYC, Intel Xeon).", "HSE06 single point, 4 runs (158 atoms): 365 to 646 s each on 16 vCPUs (AMD EPYC)."]}